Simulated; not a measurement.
{"formula": "Cu2NiGeO4", "space_group": "Fmm2", "property": "orbital make-up of the electronic states", "method": {"name": "r²SCAN+U (U = 2.4 eV on Ni), with Löwdin's projections of the states", "program": "our DFT code", "known_error": "In our tests on eleven compounds of Cr to Ni, VASP's U, which acts on other orbitals than our DFT code's, gave the d states 1 to 9 points more of the valence edge, in one made the lowest empty state another band's, and moved the d states' centre up by up to 0.4 eV and the anion's p down by up to 0.6 in the five where those were compared, while another choice of orbitals often changes a share by 10 to 60% of itself."}, "notes": ["Our DFT code projects the states on free atoms' orbitals, made orthogonal by Löwdin's method, and our own script averages over energy, so counts and shares are approximate.", "A shell's centre is the mean energy of the middle 80% of its filled states, over all its element's atoms, and its marks are the means around their 10% and 90% points. Its count includes its share of the bonds, so a formally empty shell has one too.", "What a shell has below the lowest energy that is counted, as in the 2s bands of N, O and F, is left out, so its count can be short.", "Energies are from the Fermi level, and states are counted down to −12 eV, or −17 for Ge 4s. A shell may have gaps between its marks, so its centre is a mean and needn't be a level. Weight in a distant band can pull a mark far out, and the centre too.", "The U lowers the filled states of the shell that it acts on and raises the empty ones, so these figures depend on its size.", "Densities of states are of both spins, and are converged to about 5%, except beside narrow peaks and in dips. Those at the Fermi level are averaged over about 0.1 eV, so beside a steep edge they take in its tail.", "The rest of the states lies in shells that aren't named, such as most elements' outer s, or in no orbital, as between the atoms. Most metals' empty p shells aren't projected on, so their neighbours' counts and shares take in part of that weight.", "The remaining notes are on the crystal's structure and ground state.", "r²SCAN binds monovalent Cu in oxides too weakly against divalent Cu and the metal, by about 0.1 eV for each Cu atom in our test against measurement. So it makes Cu₂O unstable against CuO and Cu, though the real one is stable.", "r²SCAN+U can choose the wrong magnetic order, or give one to a crystal that really has none."], "caution": "The crystal's structure or ground state is in some doubt; see the notes after the results.", "structure": {"cell": {"a": 6.141, "b": 6.515, "c": 9.265}, "sites": [["Cu", "8b", 0.25, 0.25, 0], ["Ni", "4a", 0, 0, 0.2225], ["Ge", "4a", 0, 0, 0.7597], ["O", "8c", 0, 0.2193, 0.6481], ["O", "8d", 0.2441, 0, 0.8617]], "relaxed_in": "r²SCAN+U (U = 2.4 eV on Ni)", "starting_structure": "a calculated one from the Alexandria database"}, "values": {"filled_shells": {"Cu 3d": {"electrons_per_atom": 9.8, "centre_eV": -1.03, "lower_mark_eV": -2.9, "upper_mark_eV": -0.4}, "Ni 3d": {"electrons_per_atom": 8.3, "centre_eV": -4.68, "lower_mark_eV": -7.2, "upper_mark_eV": -3.1}, "Ge 4s": {"electrons_per_atom": 0.6, "centre_eV": -9.87, "lower_mark_eV": -10.0, "upper_mark_eV": -6.3}, "Ge 4p": {"electrons_per_atom": 1.0, "centre_eV": -7.01, "lower_mark_eV": -7.9, "upper_mark_eV": -2.9}, "O 2p": {"electrons_per_atom": 5.1, "centre_eV": -5.72, "lower_mark_eV": -8.1, "upper_mark_eV": -2.7}}, "states_at_the_fermi_level_per_eV_per_atom": 0.13, "mean_states_per_eV_per_atom_in_ranges_from_the_fermi_level": {"−1.5 to 0 eV": 1.62, "−0.3 to 0 eV": 0.73, "0 to 0.3 eV": 0.041, "0 to 1.5 eV": 0.18}, "shares_at_the_fermi_level_percent": {"Cu 3d": 74, "O 2p": 19, "Ni 3d": 2, "the rest": 4}, "states_at_the_fermi_level_per_eV_per_atom_of_its_element": {"Cu 3d": 0.38, "Ni 3d": 0.018, "Ge 4s": 0.003, "Ge 4p": 0.003, "O 2p": 0.048}}, "ground_state": {"method": "r²SCAN+U", "program": "our DFT code", "energy_above_hull_meV_per_atom": 217, "magnetic_order": "ferromagnetic", "kind_of_order_is_decided_in_this_method": false}, "notes_on_the_results": {"notes": ["Within 1.5 eV of the Fermi level the density of states, per eV and atom and averaged over about 0.1 eV, is highest (2.96) at −1.20 eV. It stays above half of that from −1.48 to −0.93 eV. Within 1.5 eV of the Fermi level it is lowest (0.032) at +0.20 eV.", "The remaining notes are on the crystal's structure and ground state.", "Another structure of this formula, one built by analogy with a form of Cu₂NiSnO₄, in space group P2/m, lies 210 meV per atom below the crystal.", "The magnetic order is undecided, since the lowest states are too close to rank with confidence.", "The electrons with a U may settle in several states, and this is the lowest that a search found in this cell.", "The crystal comes out as a metal with its U, which suits insulators: a U favours moments, and an order of charges or orbitals that would open a gap can be missed."]}, "run_times": {"this_property": ["Our DFT code, r²SCAN+U single point with density of states (8 atoms, 9×9×9 k-mesh, 16×16×16 k-mesh for the density of states, spin-polarised): 85 s on 16 vCPUs (AMD EPYC)."]}}